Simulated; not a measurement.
{"formula": "NiTe2", "space_group": "P-3m1", "property": "one free layer's structure and bands, and the energy to peel it off the crystal", "method": {"name": "r²SCAN+rVV10", "program": "dft", "known_error": "In our tests its exfoliation energies lay within the wide scatter of measurements for three crystals and 35% under the one measurement for a fourth, and of gapless layers only graphene has been compared, whose work function it put 0.3 eV too low."}, "notes": ["Energies are for each Å² that the layer has in the crystal.", "The layer's values leave out spin–orbit coupling.", "The shortest contact between the crystal's layers is Te–Te.", "The layer was relaxed with about 14 Å of vacuum between its images, keeping its symmetry, and wasn't tested for distortions or unstable vibrations. Its cell is converged to about 0.3% by its stress, with any steps made between relaxations in fixed cells.", "The space group and the ground state are the bulk crystal's, as are the sizes of the errors in the later notes, though their warnings about the method hold for the layer too."], "values": {"exfoliation_energy_meV_per_Å2": 35.8, "exfoliation_energy_meV_per_atom": 153, "layer_band_gap_eV": 0.0, "layer_states_at_fermi_level_per_eV_per_atom": 0.56, "layer_work_function_eV": 4.6, "layer_magnetic_order": "none", "layer_thickness_between_outermost_nuclei_Å": 2.74, "layer_strain_when_freed_percent": -3.1, "layer_spacing_in_the_crystal_Å": 5.29, "shortest_contact_between_layers_Å": 3.49}, "structure": {"free_layer": {"layer_group_in_its_standard_setting": "p-3m1", "cell": {"a": 3.732, "b": 3.732, "gamma": 120.0}, "columns": ["element", "x", "y", "height_Å"], "atoms": [["Ni", 0.0, 0.0, 0.0], ["Te", 0.3333, 0.6667, -1.371], ["Te", 0.6667, 0.3333, 1.371]], "relaxed_in": "r²SCAN+rVV10"}, "bulk_crystal": {"cell": {"a": 3.85, "c": 5.288}, "sites": [["Ni", "1a", 0, 0, 0], ["Te", "2d", "1/3", "2/3", 0.2459]], "relaxed_in": "r²SCAN+rVV10", "starting_structure": "a measured one from the Crystallography Open Database"}}, "ground_state": {"method": "r²SCAN+rVV10", "program": "dft", "energy_above_hull_meV_per_atom": 0, "magnetic_order": "none"}, "run_times": {"this_property": ["r²SCAN+rVV10 single point, 9 runs (3 atoms): from 4 s (225 k-points, cell with vacuum) to 43 s (225 k-points, spin-polarised, cell with vacuum) on 4 vCPUs (AMD EPYC), summing to 2.4 min.", "r²SCAN+rVV10 single point (3 atoms, 2,925 k-points): 13 s on 16 vCPUs (AMD EPYC).", "r²SCAN+rVV10 relaxation in a fixed cell, 5 runs (3 atoms, 225 k-points, cell with vacuum): from 15 s (4 steps) to 37 s (5 steps) on 4 vCPUs, summing to 2.0 min.", "r²SCAN+rVV10 single point with band energies (3 atoms, 225 k-points, bands at 128 k-points, cell with vacuum): 16 s on 4 vCPUs (Intel Xeon).", "Together these used 22 vCPU-minutes."]}}